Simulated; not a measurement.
{"series": "on α-cristobalite SiO₂(101) with 4.9 single silanols per nm²: first HfL₄ binds at O–H and loses L as HL; and in this step MeNH₂ replaces the grafted group's L with NHMe, releasing HL", "what_changes": "the ligand L", "about": "These values are gathered from the members' own records, and the series may have further members that aren't given here. A pair of members is compared in the methods that have both. The methods disagree on it if two put it in opposite orders, each by more than any stated margin, and it's otherwise too close to tell if one is within that margin. Signs are counted likewise. A percentage is null where the mean size is within the margin. Agreement between methods doesn't show that they're right.", "quantities": [{"quantity": "the barrier from the lowest earlier minimum on the surface to the saddle, in eV"}, {"quantity": "the largest rise on the whole way from the reactants to the products, any desorption included, in eV"}, {"quantity": "the saddle's energy from the gas, in eV"}, {"quantity": "the adsorption energy, in eV", "methods_and_checks": ["Plane-wave PAW DFT on slabs in the DFT code, with no zero-point terms. A learned potential proposed the structures, r²SCAN+rVV10 converged them, and any other method is a single point on those. This sort of step missed our check against measurements. Against 4 measured apparent activation energies, of silanes with silica's OH and of water with Al–CH₃, with zero-point terms added, r²SCAN+rVV10 was off by 0.27 eV on average (31% of their mean size), and too low in 2. On the same structures the error was 0.26 eV (30%) in HSE06-D3(BJ), 0.28 eV (33%) in rev-vdW-DF2, 0.48 eV (56%) in RPBE. Of 5 differences over 0.3 eV between those cases, r²SCAN+rVV10 had the right sign in 3, and was off by 0.45 eV (55%) on average. One reference was measured in supercritical CO₂, and one is our slope through two measured rates. No barrier of a metal precursor, or on a nitride, was checked. As a rough test of energies, one molecule's ligand exchanges in r²SCAN+rVV10 released this share of a whole cycle's measured heat, which includes the film's condensation: 72% for Al₂O₃. RPBE has no dispersion term, so can put a state that dispersion binds, as it does a large adsorbed molecule, far too high. The methods' agreement is therefore also counted without it."], "members": [{"member": "Cl", "note": "Its own record lists a doubt.", "r²SCAN+rVV10": -1.36, "HSE06-D3(BJ)": -1.33, "rev-vdW-DF2": -1.26, "RPBE": -0.69, "ωB97M-V": -1.38}, {"member": "NEtMe", "note": "Its own record lists a doubt.", "r²SCAN+rVV10": -0.83, "HSE06-D3(BJ)": -0.8, "rev-vdW-DF2": -0.81, "RPBE": -0.31, "ωB97M-V": -0.74}], "agreement": {"margin": 0.03, "all methods but RPBE": {"on_each_member's_sign": {"agree": 2, "disagree": 0}, "on_each_pair's_order": {"agree": 1, "disagree": 0}}, "all methods": {"on_each_member's_sign": {"agree": 2, "disagree": 0}, "on_each_pair's_order": {"agree": 1, "disagree": 0}}, "HSE06-D3(BJ) against r²SCAN+rVV10": {"on_each_member's_sign": {"agree": 2, "disagree": 0}, "on_each_pair's_order": {"agree": 1, "disagree": 0}, "mean_difference": 0.03, "mean_absolute_difference_as_percent_of_the_mean_size": 2.7, "mean_absolute_difference_in_changes_between_members_as_percent_of_their_mean_size": 0.0}, "rev-vdW-DF2 against r²SCAN+rVV10": {"on_each_member's_sign": {"agree": 2, "disagree": 0}, "on_each_pair's_order": {"agree": 1, "disagree": 0}, "mean_difference": 0.06, "mean_absolute_difference_as_percent_of_the_mean_size": 5.5, "mean_absolute_difference_in_changes_between_members_as_percent_of_their_mean_size": 15.1}, "ωB97M-V against r²SCAN+rVV10": {"on_each_member's_sign": {"agree": 2, "disagree": 0}, "on_each_pair's_order": {"agree": 1, "disagree": 0}, "mean_difference": 0.035, "mean_absolute_difference_as_percent_of_the_mean_size": 5.0, "mean_absolute_difference_in_changes_between_members_as_percent_of_their_mean_size": 20.8}, "RPBE against r²SCAN+rVV10": {"on_each_member's_sign": {"agree": 2, "disagree": 0}, "on_each_pair's_order": {"agree": 1, "disagree": 0}, "mean_difference": 0.595, "mean_absolute_difference_as_percent_of_the_mean_size": 54.3, "mean_absolute_difference_in_changes_between_members_as_percent_of_their_mean_size": 28.3}}}, {"quantity": "the reaction energy, in eV", "methods_and_checks": ["Plane-wave PAW DFT on slabs in the DFT code, with no zero-point terms. A learned potential proposed the structures, r²SCAN+rVV10 converged them, and any other method is a single point on those. This sort of step missed our check against measurements. Against 4 measured apparent activation energies, of silanes with silica's OH and of water with Al–CH₃, with zero-point terms added, r²SCAN+rVV10 was off by 0.27 eV on average (31% of their mean size), and too low in 2. On the same structures the error was 0.26 eV (30%) in HSE06-D3(BJ), 0.28 eV (33%) in rev-vdW-DF2, 0.48 eV (56%) in RPBE. Of 5 differences over 0.3 eV between those cases, r²SCAN+rVV10 had the right sign in 3, and was off by 0.45 eV (55%) on average. One reference was measured in supercritical CO₂, and one is our slope through two measured rates. No barrier of a metal precursor, or on a nitride, was checked. As a rough test of energies, one molecule's ligand exchanges in r²SCAN+rVV10 released this share of a whole cycle's measured heat, which includes the film's condensation: 72% for Al₂O₃. RPBE has no dispersion term, so can put a state that dispersion binds, as it does a large adsorbed molecule, far too high. The methods' agreement is therefore also counted without it."], "members": [{"member": "Cl", "note": "Its own record lists a doubt. In RPBE another of its products lies lower.", "r²SCAN+rVV10": 0.77, "HSE06-D3(BJ)": 0.77, "rev-vdW-DF2": 0.72, "RPBE": 0.9, "ωB97M-V": 0.76}, {"member": "NEtMe", "note": "Its own record lists a doubt.", "r²SCAN+rVV10": -0.11, "HSE06-D3(BJ)": -0.12, "rev-vdW-DF2": -0.12, "RPBE": -0.43, "ωB97M-V": -0.07}], "agreement": {"margin": 0.03, "all methods but RPBE": {"on_each_member's_sign": {"agree": 2, "disagree": 0}, "on_each_pair's_order": {"agree": 1, "disagree": 0}}, "all methods": {"on_each_member's_sign": {"agree": 2, "disagree": 0}, "on_each_pair's_order": {"agree": 1, "disagree": 0}}, "HSE06-D3(BJ) against r²SCAN+rVV10": {"on_each_member's_sign": {"agree": 2, "disagree": 0}, "on_each_pair's_order": {"agree": 1, "disagree": 0}, "mean_difference": -0.005, "mean_absolute_difference_as_percent_of_the_mean_size": 1.1, "mean_absolute_difference_in_changes_between_members_as_percent_of_their_mean_size": 1.1}, "rev-vdW-DF2 against r²SCAN+rVV10": {"on_each_member's_sign": {"agree": 2, "disagree": 0}, "on_each_pair's_order": {"agree": 1, "disagree": 0}, "mean_difference": -0.03, "mean_absolute_difference_as_percent_of_the_mean_size": 6.8, "mean_absolute_difference_in_changes_between_members_as_percent_of_their_mean_size": 4.5}, "ωB97M-V against r²SCAN+rVV10": {"on_each_member's_sign": {"agree": 2, "disagree": 0}, "on_each_pair's_order": {"agree": 1, "disagree": 0}, "mean_difference": 0.015, "mean_absolute_difference_as_percent_of_the_mean_size": 5.7, "mean_absolute_difference_in_changes_between_members_as_percent_of_their_mean_size": 5.7}, "RPBE against r²SCAN+rVV10": {"on_each_member's_sign": {"agree": 2, "disagree": 0}, "on_each_pair's_order": {"agree": 1, "disagree": 0}, "mean_difference": -0.095, "mean_absolute_difference_as_percent_of_the_mean_size": 51.1, "mean_absolute_difference_in_changes_between_members_as_percent_of_their_mean_size": 51.1}}}]}